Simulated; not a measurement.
{"material": "amorphous TiO₂ on Si₃Ge", "family": "amorphous insulators on silicon, germanium and other cubic channels", "design": {"channel": "Si3Ge", "host": "Ti", "guest": null, "share": 0.2, "nitrogen": 0}, "what": "band alignment of amorphous TiO₂ and Si₃Ge(001), as the mean of 10 stacks", "method": "A stack is periodic, with two abrupt interfaces on Si₃Ge(001), and has no native oxide, interlayer or hydrogen. No fixed charge is added. The insulator has just enough extra anions to take the electrons of the faces' cut bonds. The channel is an unstrained, ordered cell of eight atoms, and not a random alloy. The insulator was melted and quenched between the faces by the learned potential PET-MAD, with every mass set to 25 u, under restraints that keep the channel whole, its back bonds free of anions, the anions apart and the film unpolarised. Then r²SCAN relaxed it for up to about eight steps at one k-point, with the channel's inner planes held, and lined up the two sides by the potentials at their atoms. The insulator's edges are medians over 6 cells of the glass alone, which PET-MAD quenched and r²SCAN relaxed. They are from PBE0 with 1/ε∞ of exact exchange, in one snapshot of PET-MAD's zero-point and 300 K vibrations. The channel's edges are HSE06's at r²SCAN's lattice, with the valence edge raised as spin–orbit coupling raises r²SCAN's. The code is our DFT code, but for the channel's lattice and spin–orbit shift and the glass's ε∞, which are VASP's. VASP is version 6.6.1, in our patched build r9 for the channel, and our patched build r10 for the permittivity. Stacks and cells of the glass are tested by their structures, with limits of our own, and those that fail are left out of the means. A stack fails if no chain of bonds leads through its insulator, if it holds a molecule of N₂, or if it partly crystallised. A cell of the glass fails for either of the last two reasons, and also counts as partly crystallised if neighbouring cations' bond-order vectors q₆ overlap by over 0.5 on average. One with a bond between two anions is also run in r²SCAN on 2×2×2 k-points, and fails unless it has a gap of at least 0.5 eV there. Any that fail several tests are counted under only one. The method's own check against measurements was made without these tests. In 4 of the 6 cells of the glass that count, the conduction edge passes over a different number of empty levels in the snapshot than at rest, so its shift with the vibrations is partly a change of level. PET-MAD gives forces in two ways, as the gradient of its energy and by a quicker direct prediction, which needn't agree with it. The glass alone was quenched with the gradient. The stacks, and the glasses in the method's own check against measurements, were quenched with the direct forces. On average, the middles of the stacks' films are 101% as dense as the glass. The optical permittivity is from r²SCAN in VASP.", "check_against_measurements": {"summary": "This method failed its check, against internal photoemission from one group on 12 channels and photoemission from seven groups on silicon. Between channels, a change in the insulator's conduction edge over the channel's valence edge was 0.68 eV off (root mean square), where 0.5 was allowed and predicting no change gives 0.70. A change of insulator was 0.69 eV off for electrons, against 0.64, and 0.87 for holes, against 0.92. Without silica, both were about twice as far off as predicting no change. Against internal photoemission, the conduction edges of insulators other than silica lay 0.5 eV too low on silicon, on average, and 0.5 eV too high on germanium. Barriers for holes were 0.7 eV too high on average, and Al₂O₃'s and HfO₂'s on silicon 0.9 to 2.3 eV too high. Nine of the alloy channels weren't compared, SiGe among them. The channel's gap, which the barrier for electrons subtracts, is unchecked, as are the density, the permittivity and the bonds.", "properties": {}}, "caveats": ["The potential feels no long-range field, and it sets where the ions near the interface end up, and so the interface's dipole. Melting eight pairs again in r²SCAN moved their mean barriers by up to 0.7 eV, and the standard errors leave that out.", "A stack has a gap if r²SCAN gives it over 0.3 eV at its one k-point. The others are averaged in, and the mean is unsound if they are the majority.", "By our own rule, a cell is partly crystallised if its cations' strongest Bragg peak is over half a perfect crystal's. Glassy ones have 0.15 to 0.4 of it, and some lie between.", "The hybrid's gaps of these glasses can miss those of real films by about 2 eV either way. Silica's is 9.9 eV against a measured 8.9 (Afanas'ev and Stesmans, 2000)."], "against_photoemission": "This very pair wasn't compared. In the check's TiO₂ on Si, the barrier for holes is 1.13 eV above one group's measured value. This design may miss by another amount.", "percent_of_stacks_with_a_gap": 40.0, "channel_gap_ev": 0.915, "values": {"electron_barrier_ev": null, "hole_barrier_ev": null, "insulator_gap_ev": 4.816, "density_g_cm3": 3.211, "optical_permittivity": 4.547}, "standard_errors_of_sampling": {"electron_barrier_ev": 0.075, "hole_barrier_ev": 0.088, "insulator_gap_ev": 0.05, "density_g_cm3": 0.07, "optical_permittivity": 0.113}, "standard_deviation_between_stacks_ev": 0.221, "with_the_glass_edges_from": {"r2scan": {"electron_barrier_ev": null, "hole_barrier_ev": null}, "hse06": {"electron_barrier_ev": null, "hole_barrier_ev": null}, "dielectric_dependent_pbe0_at_rest": {"electron_barrier_ev": null, "hole_barrier_ev": null}}, "tests_of_the_structures": {"stacks": {"calculated": 10, "passed": 10}, "cells_of_the_glass": {"calculated": 6, "passed": 6}}, "definitions": "The barrier for holes is the channel's valence edge less the insulator's, and that for electrons is the insulator's conduction edge less the channel's. By our own rule, the glass's valence edge passes over one filled level for every 20 anions, which in oxides usually puts it 0.2 to 0.7 eV under the highest, and with nitrogen can put it further. Its conduction edge passes over up to as many empty levels that are spread over fewer than ten atoms.", "notes_on_the_results": {"why_null": "Most of this design's stacks have no gap, so charge can cross their interfaces and pin the line-up. The mean barriers are left null, as are those of each stack with no gap."}, "run_times": ["r²SCAN and HSE06 on the channel's crystal in our DFT code (8 atoms): 120 s on 16 vCPUs (Intel Xeon).", "melt and quench of the insulator on the channel with PET-MAD, 10 runs (221 atoms): 599 to 1,635 s each on 16 vCPUs (AMD EPYC, Intel Xeon).", "r²SCAN relaxation of the stack in our DFT code, 10 runs (221 atoms): 167 to 1,242 s each on 16 vCPUs (AMD EPYC, Intel Xeon).", "melt, quench and vibrations of the glass with PET-MAD, on its energy's gradient, 6 runs (105 atoms): 2,261 to 3,244 s each on 4 vCPUs (Intel Xeon).", "r²SCAN relaxation of the glass in our DFT code, 6 runs (105 atoms): 160 to 539 s each on 16 vCPUs (AMD EPYC).", "levels of the glass in our DFT code, once with HSE06 and twice with dielectric-dependent PBE0, 6 runs (105 atoms): 272 to 1,364 s each on 16 vCPUs (AMD EPYC, Intel Xeon)."]}